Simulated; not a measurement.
{"formula": "Pd2PtCd", "space_group": "Cmmm", "property": "relaxed structure and formation energy", "method": {"name": "r²SCAN", "program": "dft", "known_error": "On alloys and other crystals with few anions or none in our tests, it missed measured formation enthalpies by 0.05 eV per atom and volumes by 1.5% on average. Its competing phases and elements may have used any of our builds. Put on one zero, their energies agreed within 0.13 meV per atom in nine of ten, but about one magnetic run in fifty ended in another state."}, "notes": ["A learned potential took the relaxation's first steps, and DFT finished it. No distortion of lower symmetry was looked for, except any that an order of spins or orbitals brings, so the crystal may be unstable against one.", "The values with spin–orbit coupling rest on a further run, with no atom moved. All the others leave it out.", "The hull is built from a list of measured and predicted phases of these elements, in the same method. Most of those were relaxed by a learned potential and then loosely by DFT, which in a few left the potential's cell as it was.", "In our tests the cohesive energies of 22 transition metals missed by 0.4 eV per atom on average, and a compound carries its elements' errors in proportion.", "The states at the Fermi level are averaged over about 0.1 eV.", "The formation energy is relative to fcc Pd (ferromagnetic in r²SCAN, unlike the real metal; the moments lower that metal by about 10 meV per Pd atom), fcc Pt and hcp Cd.", "Our list of phases has no other structure of this formula, so none was compared."], "structure": {"cell": {"a": 5.853, "b": 7.571, "c": 2.859}, "sites": [["Pd", "4e", 0.25, 0.25, 0], ["Pt", "2c", 0.5, 0, 0.5], ["Cd", "2d", 0, 0, 0.5]], "relaxed_in": "r²SCAN", "before_relaxation": {"source": "a calculated one from the Alexandria database", "space_group": "Cmmm", "cell": {"a": 5.876, "b": 7.7, "c": 2.882}, "sites": [["Pd", "4e", 0.25, 0.25, 0], ["Pt", "2c", 0.5, 0, 0.5], ["Cd", "2d", 0, 0, 0.5]]}}, "values": {"formation_energy_eV_per_atom": -0.29, "energy_above_hull_meV_per_atom": 7, "cohesive_energy_eV_per_atom": 4.03, "band_gap_eV": 0.0, "states_at_fermi_level_per_eV_per_atom": 0.62, "unenhanced_sommerfeld_coefficient_mJ_per_K2_per_mol_of_atoms": 1.46, "density_g_per_cm3": 13.64, "volume_Å3_per_atom": 15.84, "magnetic_order": "none", "formation_energy_with_spin_orbit_eV_per_atom": -0.287, "band_gap_with_spin_orbit_eV": 0.0, "states_at_fermi_level_with_spin_orbit_per_eV_per_atom": 0.59, "dimensions_of_bonding": 3, "is_polar": false, "nearest_neighbours_Å": {"Pd–Cd": 2.79, "Pd–Pt": 2.79}, "neighbours": {"Pd": "4 Cd at 2.79 Å, 4 Pt at 2.79 Å and 4 Pd (2 at 2.86 and 2 at 2.93 Å) [cuboctahedron]", "Pt": "8 Pd at 2.79 Å, 2 Pt at 2.86 Å and 2 Cd at 2.93 Å [cuboctahedron]", "Cd": "8 Pd at 2.79 Å, 2 Cd at 2.86 Å and 2 Pt at 2.93 Å [cuboctahedron]"}, "lowest_mixture_of_other_formulas": [{"formula": "Pd2Cd", "space_group": "Pnma", "share_of_atoms": 0.5, "formation_energy_eV_per_atom": -0.369, "structure_is_by_analogy": true}, {"formula": "Pd2Pt3Cd", "space_group": "Fddd", "share_of_atoms": 0.5, "formation_energy_eV_per_atom": -0.225, "structure_is_from": "Alexandria"}], "energy_above_that_mixture_meV_per_atom": 7}, "notes_on_the_results": {"notes": ["The relaxed crystal is itself among the listed phases, one from Alexandria.", "No lower state came from starting with parallel or opposed spins."]}, "run_times": {"relaxation_and_ground_state": ["The learned potential PET-MAD, first guess at the structure, which DFT may not use (4 atoms): 12 s on 4 vCPUs (Intel Xeon).", "r²SCAN single point, 11 runs: from 4 s (4 atoms, 128 k-points, spin-polarised) to 15 s (8 atoms, 252 k-points, spin-polarised, light settings) on 4 vCPUs (AMD EPYC), summing to 82 s.", "r²SCAN relaxation (4 atoms, 600 k-points, 5 steps): 10 s on 4 vCPUs (AMD EPYC).", "r²SCAN relaxation (4 atoms, 3,264 k-points, 6 steps): 9 s on 16 vCPUs (AMD EPYC).", "r²SCAN single point with band energies (4 atoms, 704 k-points, bands at 526 k-points): 8 s on 4 vCPUs (AMD EPYC).", "r²SCAN single point with density of states (4 atoms, 2,662 k-points): 13 s on 4 vCPUs (AMD EPYC).", "r²SCAN+SOC single point with density of states (4 atoms, 2,662 k-points): 16 s on 16 vCPUs (AMD EPYC).", "Together these used 15 vCPU-minutes."]}}